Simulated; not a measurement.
{"formula": "Ca2Zn7Al", "space_group": "P-4m2", "property": "relaxed structure and formation energy", "method": {"name": "r²SCAN", "program": "dft", "known_error": "On alloys and other crystals with few anions or none in our tests, it missed measured formation enthalpies by 0.05 eV per atom and volumes by 1.5% on average. Its competing phases and elements may have used one too. Put on one zero, their energies agreed within 0.13 meV per atom in nine of ten, but about one magnetic run in fifty ended in another state."}, "notes": ["A learned potential took the relaxation's first steps, and DFT finished it. No distortion of lower symmetry was looked for, except any that an order of spins or orbitals brings, so the crystal may be unstable against one.", "The hull is built from a list of measured and predicted phases of these elements, in the same method. Most of those were relaxed by a learned potential and then loosely by DFT, which in a few left the potential's cell as it was.", "The states at the Fermi level are averaged over about 0.1 eV.", "A label such as Zn1 counts that element's sites, in the structure's order.", "The formation energy is relative to fcc Ca, hcp Zn and fcc Al.", "Our list of phases has no other structure of this formula, so none was compared."], "values": {"formation_energy_eV_per_atom": -0.271, "energy_above_hull_meV_per_atom": 19, "cohesive_energy_eV_per_atom": 2.08, "band_gap_eV": 0.0, "states_at_fermi_level_per_eV_per_atom": 0.4, "unenhanced_sommerfeld_coefficient_mJ_per_K2_per_mol_of_atoms": 0.94, "density_g_per_cm3": 5.03, "volume_Å3_per_atom": 18.63, "magnetic_order": "none", "dimensions_of_bonding": 3, "is_polar": false, "nearest_neighbours_Å": {"Zn–Zn": 2.46, "Zn–Al": 2.56, "Ca–Zn": 3.19}, "neighbours": {"Ca": "14 Zn (8 at 3.19, 4 at 3.38 and 2 at 3.42 Å) and 2 Al at 3.42 Å", "Zn1 and Zn2": "8 Zn (4 at 2.52 and 4 at 2.95 Å) and 4 Ca at 3.38 Å [distorted cuboctahedron]", "Zn3": "4 Zn at 2.56 Å, 4 Al at 2.95 Å and 4 Ca at 3.42 Å [distorted cuboctahedron]", "Zn4": "3 Zn (1 at 2.46 and 2 at 2.56 Å), 2 Al at 2.56 Å and 4 Ca at 3.19 Å", "Zn5": "5 Zn (1 at 2.46 and 4 at 2.52 Å) and 4 Ca at 3.19 Å", "Al": "8 Zn (4 at 2.56 and 4 at 2.95 Å) and 4 Ca at 3.42 Å [distorted cuboctahedron]"}, "lowest_mixture_of_other_formulas": [{"formula": "CaZn5", "space_group": "P6/mmm", "share_of_atoms": 0.6, "formation_energy_eV_per_atom": -0.263, "structure_is_from": "the Materials Project"}, {"formula": "CaZn2Al2", "space_group": "I4/mmm", "share_of_atoms": 0.25, "formation_energy_eV_per_atom": -0.338, "structure_is_from": "the Materials Project"}, {"formula": "CaZn2", "space_group": "Imma", "share_of_atoms": 0.15, "formation_energy_eV_per_atom": -0.318, "structure_is_from": "the Materials Project"}], "energy_above_that_mixture_meV_per_atom": 19}, "structure": {"cell": {"a": 4.166, "c": 10.736}, "sites": [["Ca", "2g", 0, 0.5, 0.2474], ["Zn", "1a", 0, 0, 0], ["Zn", "1b", 0.5, 0.5, 0], ["Zn", "1c", 0.5, 0.5, 0.5], ["Zn", "2g", 0, 0.5, 0.6382], ["Zn", "2g", 0, 0.5, 0.8677], ["Al", "1d", 0, 0, 0.5]], "relaxed_in": "r²SCAN", "before_relaxation": {"source": "a calculated one from the Alexandria database", "space_group": "P-4m2", "cell": {"a": 4.142, "c": 11.204}, "sites": [["Ca", "2g", 0, 0.5, 0.2506], ["Zn", "1a", 0, 0, 0], ["Zn", "1b", 0.5, 0.5, 0], ["Zn", "1c", 0.5, 0.5, 0.5], ["Zn", "2g", 0, 0.5, 0.6384], ["Zn", "2g", 0, 0.5, 0.861], ["Al", "1d", 0, 0, 0.5]]}}, "notes_on_the_results": {"notes": ["The relaxed crystal is itself among the listed phases, one from Alexandria.", "No lower state came from starting with parallel spins."]}, "run_times": {"relaxation_and_ground_state": ["The learned potential PET-MAD, first guess at the structure, which DFT may not use (10 atoms): 10 s on 4 vCPUs (AMD EPYC).", "r²SCAN single point, 4 runs (10 atoms): from 11 s (196 k-points, light settings) to 29 s (196 k-points, spin-polarised, light settings) on 4 vCPUs, summing to 67 s.", "r²SCAN single point (10 atoms, 486 k-points): 14 s on 16 vCPUs (Intel Xeon).", "r²SCAN relaxation, 2 runs (10 atoms, 5 steps): 22 s (196 k-points) and 39 s (486 k-points) on 4 vCPUs (Intel Xeon 6975P-C).", "r²SCAN single point with band energies (10 atoms, 256 k-points, bands at 126 k-points): 48 s on 4 vCPUs (Intel Xeon Platinum 8259CL).", "Together these used 16 vCPU-minutes."]}}